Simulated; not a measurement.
{"formula": "Cr2Co5Ir", "space_group": "Amm2", "property": "magnetocrystalline anisotropy and orbital moments", "method": {"name": "r²SCAN with spin–orbit coupling, in the projected form, by second variation, summed by tetrahedra, without the spins' canting", "program": "dft", "known_error": "On 20 ferromagnetic metals in our tests, given their measured structures and orders, it had the measured easy direction for 16 and the anisotropy constant within a factor of two for 10, but another order can reverse its sign. r²SCAN has no unique form for spins that can tilt. On 60 random magnets with small cells, in the DFT code but with smearing, older PAW data and coarser k-meshes, the spin–orbit part in its multicollinear form, which we trust less, differed from the projected form's by a median of 21%, and had the other sign for 6."}, "notes": ["The anisotropy field is 2K/M, the magnetic hardness is √(K/μ₀M²), and the bound on the energy product is for a coercivity as large as that field.", "With so heavy an element, second variation can be a third off a self-consistent result.", "The anisotropy is for 0 K, and includes the dipolar energy. We haven't tested the orbital moments against measurements.", "The remaining notes are on the crystal's structure and ground state.", "r²SCAN puts the magnetic metals Cr, Fe and Co too low in energy beside many of their compounds, so one that has been made can seem unstable, most of all where that element is among its competing phases.", "r²SCAN can give a metal moments that are too large, or that the real one lacks, and can choose the wrong order."], "structure": {"cell": {"a": 4.126, "b": 5.101, "c": 8.888}, "sites": [["Cr", "2a", 0, 0, 0], ["Cr", "2b", 0.5, 0, 0.3344], ["Co", "2a", 0, 0, 0.5063], ["Co", "4d", 0, 0.2499, 0.2437], ["Co", "4e", 0.5, 0.2433, 0.585], ["Ir", "2b", 0.5, 0, 0.8307]], "relaxed_in": "r²SCAN", "starting_structure": "a calculated one from the Open Quantum Materials Database"}, "values": {"anisotropy_constant_MJ_per_m3": 1.98, "anisotropy_energy_meV_per_magnetic_atom": 0.16, "easy_axis": "a", "hard_axis": "c", "direction_is_clear_of_the_k_point_error": true, "anisotropy_field_T": 17, "magnetic_hardness_parameter": 5.5, "bound_on_the_energy_product_kJ_per_m3": 16, "spin_magnetisation_T": 0.29, "orbital_moments_μB": {"spins along a": {"Cr1": -0.004, "Cr2": 0.004, "Co1": 0.076, "Co2": 0.078, "Co3": 0.073, "Ir": 0.09}, "spins along b": {"Cr1": 0.027, "Cr2": -0.004, "Co1": 0.083, "Co2": 0.082, "Co3": 0.078, "Ir": 0.105}}}, "ground_state": {"method": "r²SCAN", "program": "dft", "energy_above_hull_meV_per_atom": 111, "magnetic_order": "ferrimagnetic"}, "notes_on_the_results": {"notes": ["In the calculated order, spins are parallel out to 2.48 Å, and opposed in all of the Co2–Cr1 pairs at 2.51 Å and in none of the Co2–Co2 pairs at 2.55 Å. An element's sites are numbered as they come in the structure. The real crystal's pattern can be another.", "Spin–orbit coupling is added to the collinear state by second variation. In r²SCAN the spin moments within atomic spheres are Cr1 −2.70, Cr2 −2.81, Co1 1.74, Co2 1.67, Co3 1.63, Ir 0.48 μB. The magnetic atoms are taken to be those of Cr1, Cr2, Co1, Co2 and Co3.", "The easiest direction is a. Spins along b cost 0.165 meV per magnetic atom more, and along c, the hardest, 0.175. The barrier between the first two is K = 1.98 MJ/m³, to within about 0.10 from the k-points and how they are summed.", "In meV per magnetic atom, the energy along b less that along a is made of +0.161 from spin–orbit coupling in second variation with smearing, +0.002 from removing the smearing and +0.002 from the dipolar fields between the atoms (without a sample's shape). Half the change in each element's spin–orbit energy is Cr +0.009, Co −0.125, Ir +0.274. That splits what two elements cause together equally between them, and would add up to the first part if second order were exact.", "Orbital moments are means over a site's atoms, projected on orthogonalised (Löwdin) atomic orbitals, in second variation, and positive where parallel to the atom's spin.", "The dipolar part is summed over the spin density of the run without spin–orbit coupling. It leaves out each atom's field on itself, taking an atom to be all the points that lie nearest to it.", "In its projected form, r²SCAN sees the spin density only along the direction that is being tested, so a tilt of the spins away from that direction has no exchange field. Symmetry lets the spins cant when they lie along some of these directions. The projected form leaves out the energy of that canting, which can exceed the whole anisotropy, and reverse its sign.", "The finest k-mesh has 13,824 points. The directions' energies are summed on it by tetrahedra, which have no smearing but converge more slowly with the k-mesh. The density, the spin and orbital moments and the elements' shares have a Gaussian smearing of 0.1 eV. The PAW data and the cutoff, of 627 eV, are the defaults of the DFT code."]}, "run_times": {"this_property": ["r²SCAN single point (8 atoms, 512 k-points, spin-polarised): 33 s on 8 vCPUs (Intel Xeon).", "NumPy and SciPy, dipolar sum over the spin density: 3 s on 8 vCPUs (Intel Xeon).", "r²SCAN single point with force-theorem magnetic anisotropy, continued from the converged state, 2 runs (8 atoms, 512 k-points, spin-polarised): 4.3 min (4,096-point k-mesh for the non-self-consistent bands) and 13 min (13,824-point k-mesh for the non-self-consistent bands) on 8 vCPUs (Intel Xeon).", "Together these used 2.4 vCPU-hours."]}}